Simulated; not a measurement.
{"formula": "Bi3SeS3", "space_group": "P2_1/m", "property": "Seebeck coefficient against doping and temperature", "of": {"carriers": "electrons"}, "method": {"name": "Boltzmann equation at a constant relaxation time, on HSE06's bands with spin–orbit coupling, as our own script fitted them to its levels and r²SCAN's", "program": "The DFT code and BoltzTraP2 26.3.1", "known_error": "In our tests on five undoped semimetals at 300 K, it had the wrong sign in two, and missed the measured coefficients by 8 to 79 μV/K, while it gave another, Fe₂VAl, a false gap of about 1 eV. In later tests with the DFT code on ScAs and WSi₂, whose bands overlap by over 1 eV, it had the right signs, and missed their small coefficients by up to 7 μV/K. Our only test on a doped crystal whose bands overlap by over 0.1 eV in r²SCAN was Cu₃SbSe₄, which is really a semiconductor, and there it missed measured coefficients by up to 370 μV/K. Our checks add no k-points between the lines that a note describes, so a value can occasionally be off by several times what they show, above all where many bands cross near an edge, as in a supercell."}, "notes": ["Each mass is that of one parabolic band with as many electrons and the same conductivity or Seebeck coefficient. Those are of the electrons alone, and count the undoped crystal's own among them.", "The values without an axis are for grains of all orientations side by side. In so low a symmetry the axes are the conductivity's principal ones, which are found anew at each doping and temperature.", "While one sign of carrier conducts, the coefficient depends on how the relaxation time changes with energy, and not on its length. The second set of values has scattering in proportion to the density of states, which in doped crystals missed measurements by more, nearly always falling short, and sometimes had the wrong sign. Among undoped semimetals it had the measured sign in CoSi, NbP, NbAs, TaAs and ScAs, but on r²SCAN's bands not in Fe₂VAl.", "Doping only moves the Fermi level in the static crystal's bands, which is crude at 10²¹ per cm³. Phonon drag and polarons are left out, and whether the crystal can be so doped or so heated isn't calculated."], "caution": "Some of these results are doubtful; see the notes after them.", "structure": {"cell": {"a": 8.922, "b": 3.893, "c": 11.351, "beta": 89.04}, "sites": [["Bi", "2e", 0.114, 0.25, 0.1417], ["Bi", "2e", 0.6402, 0.25, 0.1425], ["Bi", "2e", 0.6557, 0.25, 0.6092], ["Se", "2e", 0.6222, 0.25, 0.8742], ["S", "2e", 0.1235, 0.25, 0.8714], ["S", "2e", 0.1296, 0.25, 0.3771], ["S", "2e", 0.5877, 0.25, 0.3742]], "relaxed_in": "r²SCAN+rVV10", "starting_structure": "a calculated one from the Alexandria database"}, "values": {"net_doping_per_cm3": [1e+18, 1e+19, 1e+20, 1e+21], "seebeck_coefficient_microvolt_per_K": {"300 K": [-2, -2, -1, 2], "600 K": [-5, -5, -4, 0], "900 K": [-10, -10, -9, -4]}, "seebeck_coefficient_with_scattering_by_density_of_states_microvolt_per_K": {"300 K": [-3, -3, -3, 15], "600 K": [2, 2, 3, 17], "900 K": [8, 8, 9, 17]}, "seebeck_coefficient_by_axis_microvolt_per_K": {"best conducting": {"300 K": [0, 0, 0, 3], "600 K": [-2, -2, -1, 2], "900 K": [-6, -6, -5, -1]}, "second": {"300 K": [-2, -2, -2, 2], "600 K": [-5, -5, -5, 1], "900 K": [-10, -10, -9, -2]}, "third": {"300 K": [null, null, null, null], "600 K": [null, null, null, null], "900 K": [null, null, null, null]}}, "conductivity_over_relaxation_time_1e18_per_ohm_m_s": {"300 K": [240, 240, 240, 240], "600 K": [240, 240, 240, 240], "900 K": [230, 230, 230, 240]}, "conductivity_over_relaxation_time_by_axis_1e18_per_ohm_m_s": {"best conducting": {"300 K": [410, 410, 410, 400], "600 K": [400, 400, 400, 400], "900 K": [400, 400, 400, 400]}, "second": {"300 K": [260, 260, 260, 260], "600 K": [260, 260, 260, 260], "900 K": [250, 250, 250, 260]}, "third": {"300 K": [null, null, null, null], "600 K": [null, null, null, null], "900 K": [null, null, null, null]}}, "undoped_seebeck_coefficient_microvolt_per_K": {"300 K": -2, "600 K": -5, "900 K": -10}, "undoped_seebeck_coefficient_with_scattering_by_density_of_states_microvolt_per_K": {"300 K": -3, "600 K": 2, "900 K": 8}, "undoped_seebeck_coefficient_by_axis_microvolt_per_K": {"best conducting": {"300 K": 0, "600 K": -2, "900 K": -6}, "second": {"300 K": -2, "600 K": -5, "900 K": -10}, "third": {"300 K": null, "600 K": null, "900 K": null}}, "undoped_conductivity_over_relaxation_time_1e18_per_ohm_m_s": {"300 K": 240, "600 K": 240, "900 K": 230}, "undoped_conductivity_over_relaxation_time_by_axis_1e18_per_ohm_m_s": {"best conducting": {"300 K": 410, "600 K": 400, "900 K": 400}, "second": {"300 K": 260, "600 K": 260, "900 K": 250}, "third": {"300 K": null, "600 K": null, "900 K": null}}, "undoped_carriers_of_each_sign_per_cm3": {"300 K": 1.6e+21, "600 K": 1.6e+21, "900 K": 1.7e+21}, "fermi_level_above_the_conduction_band_bottom_eV": {"300 K": [1.24, 1.24, 1.25, 1.35], "600 K": [1.23, 1.24, 1.25, 1.34], "900 K": [1.23, 1.23, 1.24, 1.34]}, "conductivity_mass_in_electron_masses": {"300 K": [0.39, 0.39, 0.4, 0.45], "600 K": [0.4, 0.4, 0.41, 0.45], "900 K": [0.41, 0.41, 0.42, 0.47]}, "seebeck_mass_in_electron_masses": {"300 K": [0.34, 0.34, 0.34, 0.42], "600 K": [0.39, 0.39, 0.39, 0.52], "900 K": [0.44, 0.44, 0.45, 0.55]}, "highest_power_factor_over_relaxation_time_1e10_W_per_m_K2_s": {"300 K": null, "600 K": null, "900 K": 2.2}, "doping_at_that_power_factor_per_cm3": {"300 K": null, "600 K": null, "900 K": 1e+17}, "seebeck_coefficient_at_that_power_factor_microvolt_per_K": {"300 K": null, "600 K": null, "900 K": -10}, "overlap_of_these_bands_eV": 2.13}, "ground_state": {"method": "r²SCAN+rVV10", "program": "dft", "energy_above_hull_meV_per_atom": 123, "magnetic_order": "none"}, "notes_on_the_results": {"notes": ["The bands are r²SCAN's, corrected by a fit to HSE06's own levels at 50 k-points. Near the edges the fit misses a point that is left out of it by about 5 meV, on average.", "The bands have an overlap of 2.13 eV, against an overlap of 1.89 eV in r²SCAN with spin–orbit coupling. A narrow gap or an overlap can change much with the method, and these results with it. HSE06 was made self-consistent on a thin k-mesh, which can widen a narrow gap by about 0.05 eV.", "Within 0.3 eV of their bottom, the conduction bands have minima at the zone-boundary point k = (0, 0.5, 0.5) (one valley) and at the zone-boundary point k = (0, 0.5, 0) (one valley, 0.06 eV higher). Here k is in the reciprocal axes of the conventional cell. Valleys with a barrier of under 15 meV between them count as one. Where two bands cross, the interpolation can make the crossing look like a valley.", "The sums count the calculated bands' states within 1.2 eV of the band edges, with BoltzTraP2's limit on the Fermi function's argument (fd._FD_XMAX) set to 60. For the second set, our script finds the mean squared velocity at each energy in bins of 0.005 meV, on up to eight randomly shifted k-meshes.", "BoltzTraP2 interpolated the bands from 1,815 k-points that symmetry leaves distinct, and misses further points in and around the overlap by about 4 meV. The crystal's lattice planes lie up to 11.3 Å apart, so each k-point near a band edge was put on a line of 12 across the zone, at right angles to those planes. As a check, the sums were repeated with lines of half as many, and with a Fourier series that is smoother from one line to the next, and on a coarser mesh of the interpolated bands, each time with other random shifts. That changes the given tables of Seebeck coefficients and conductivities by 4% or less, with a coefficient's size taken as at least 86 μV/K and at most 500. Any that it changes by over 5%, or doesn't give, is null, as is an axis's coefficient wherever its conductivity is. So is any mass or power factor that rests on one, or itself changes by over 10%, or whose best doping isn't settled.", "If the real crystal has a gap, even HSE06 may leave it too narrow or closed, since the structure was relaxed without one, which can move the bonds that set it.", "The undoped crystal's own electrons and holes change the coefficient by 10 μV/K or more up to 10²¹ per cm³ at 300 K, up to 10²¹ at 600 K and up to 10²¹ at 900 K, and the second set's often at heavier doping and lower temperature too. Those values, of which some even have their sign reversed, hang on the overlap, and on giving electrons and holes the same relaxation time.", "The undoped values hang on the overlap, and the coefficient above all on the assumption that electrons and holes have the same relaxation time. At 600 and 900 K the two sets disagree even in its sign, so the bands alone don't settle it.", "The highest power factor is sought among the dopings of 10¹⁷ to 10²¹ per cm³ that give the coefficient the carriers' own sign, and leave the Fermi level within 0.5 eV of the overlap. At 900 K it is still rising at one of those limits. At 900 K its coefficient is under 100 μV/K in size, so the carriers' own conduction of heat would leave a poor thermoelectric.", "The remaining notes are on the crystal's structure and ground state.", "Started from a learned potential's guess instead, DFT relaxes the crystal into another form, with space group P2_1/m and 26.60 Å³ per atom, which is 33 meV per atom lower, and which the energy above the hull doesn't count.", "Spin–orbit coupling takes the ground state's density of states at the Fermi level from 0.27 to 0.33 per eV per atom."]}, "run_times": {"this_property": ["r²SCAN single point (14 atoms, 24 k-points): 12 s on 4 vCPUs (AMD EPYC).", "r²SCAN single point (14 atoms, 216 k-points): 14 s on 16 vCPUs (AMD EPYC).", "r²SCAN single point with band energies (14 atoms, 120 k-points, bands at 180 k-points): 22 s on 16 vCPUs (AMD EPYC).", "r²SCAN+SOC single point with band energies, 13 runs (14 atoms, 144 k-points): from 36 s (bands at 8 k-points) to 2.1 min (bands at 85 k-points) on 16 vCPUs (AMD EPYC), summing to 18 min.", "Gaussian-process model of a hybrid's correction to the bands, 4 runs: 1 to 2 s each on 4 vCPUs (AMD EPYC), summing to 6 s.", "HSE06+SOC single point with band energies, 4 runs (14 atoms, 12 k-points, light settings): from 1.8 min (bands at 9 k-points) to 2.0 min (bands at 12 k-points) on 32 vCPUs (AMD EPYC), summing to 7.7 min.", "r²SCAN+SOC single point with band energies, 12 runs (14 atoms, 144 k-points): from 83 s to 12 min (both of those: bands at 84 k-points) on 16 vCPUs (Intel Xeon), summing to 48 min.", "BoltzTraP2, band interpolation and Boltzmann transport, 4 runs (14 atoms, 19 bands): from 56 s to 2.4 min (both of those: 1,815 irreducible k-points) on 4 vCPUs, summing to 6.9 min.", "BoltzTraP2, band interpolation and search for valleys (14 atoms, 19 bands, 811 irreducible k-points): 27 s on 4 vCPUs (Intel Xeon).", "Together these used 22 vCPU-hours."]}}